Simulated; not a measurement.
{"formula": "Ca2AuN", "space_group": "R-3m", "property": "effective masses", "method": {"name": "r²SCAN without spin–orbit coupling or phonons, as the bare bands' conductivity masses, averaged over each edge's carriers at 300 K", "program": "The DFT code and BoltzTraP2 26.3.1", "known_error": "We have no test on bands as narrow as its holes', whose masses depend strongly on the functional, and whose real carriers often hop as small polarons, while in our tests the electrons' masses of 12 semiconductors were 8% off HSE06's."}, "notes": ["A carrier's mass is the harmonic mean over directions.", "The distance to the next band is the least at one k-point, among the states within 0.1 eV of the edge.", "Spin–orbit coupling on its heavy atoms can change the masses markedly.", "Coordinates of k are in the reciprocal axes of the conventional cell.", "The remaining notes are on the crystal's structure and ground state.", "With spin–orbit coupling a gap in r²SCAN is usually too narrow, so it needn't be nearer the real one than the gap without."], "values": {"electron_mass_mₑ": 0.19, "electron_masses_by_direction_mₑ": {"in the ab plane": 0.14, "along c": 0.57}, "electron_density_of_states_mass_mₑ": 0.57, "effective_density_of_conduction_states_at_300_K_per_cm3": 1.1e+19, "conduction_bottom_at": "zone-boundary point k = (0.5, 0, 0.5)", "distance_to_the_next_conduction_band_eV": 1.51, "hole_mass_mₑ": 6.9, "hole_masses_by_direction_mₑ": {"in the ab plane": 4.9, "along c": 34}, "hole_density_of_states_mass_mₑ": 26, "effective_density_of_valence_states_at_300_K_per_cm3": 3.4e+21, "valence_top_at": "zone-boundary point k = (0.5, 0, 0.5)", "distance_to_the_next_valence_band_eV": 0.0}, "structure": {"cell": {"a": 3.632, "c": 21.17}, "sites": [["Ca", "6c", 0, 0, 0.225], ["Au", "3a", 0, 0, 0], ["N", "3b", 0, 0, 0.5]], "relaxed_in": "r²SCAN", "starting_structure": "a calculated one from the Alexandria database"}, "ground_state": {"method": "r²SCAN", "program": "dft", "energy_above_hull_meV_per_atom": 18, "magnetic_order": "none"}, "notes_on_the_results": {"notes": ["The remaining notes are on the crystal's structure and ground state.", "The crystal lies 18 meV per atom above another structure of this formula, a measured one (COD 1510065) in space group Cmcm.", "At its size, the gap in r²SCAN is typically 20 to 40% too narrow, by our tests, and can be under half the real one."]}, "run_times": {"this_property": ["r²SCAN single point with band energies, 7 runs (4 atoms, 338 k-points): from 5 s (bands at 1 k-point) to 13 s (bands at 320 k-points) on 4 vCPUs (AMD EPYC), summing to 63 s.", "BoltzTraP2, band interpolation and Boltzmann transport (4 atoms, 4 bands, 672 irreducible k-points): 49 s on 4 vCPUs (AMD EPYC).", "Together these used 7.5 vCPU-minutes."]}}